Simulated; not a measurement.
{"formula": "CaCTeO5", "space_group": "Pbca", "property": "band gap", "method": {"name": "HSE06, without phonons or spin–orbit coupling, but for the values that name the coupling", "program": "dft"}, "notes": ["HSE06's band edges were sought on its k-mesh, at points where the ground state's bands lie at or near their edges, and where its own levels pointed to a narrower gap. So a place that symmetry doesn't fix is usually taken from those bands, and is only rough.", "The change that spin–orbit coupling makes to the gap is from HSE06 made self-consistent with it.", "Coordinates of k are in the reciprocal axes of the conventional cell."], "structure": {"cell": {"a": 6.94, "b": 11.176, "c": 10.588}, "sites": [["Ca", "8c", 0.0189, 0.1721, 0.01], ["C", "8c", 0.2353, 0.2385, 0.2439], ["Te", "8c", 0.0922, 0.5154, 0.8665], ["O", "8c", 0.0213, 0.6086, 0.0263], ["O", "8c", 0.1426, 0.1391, 0.2252], ["O", "8c", 0.1572, 0.5031, 0.4194], ["O", "8c", 0.2199, 0.7301, 0.8574], ["O", "8c", 0.2272, 0.6961, 0.6492]], "relaxed_in": "r²SCAN", "starting_structure": "a measured one from the Crystallography Open Database"}, "values": {"band_gap_eV": 5.48, "gap_type": "direct", "valence_top_at": "near k = (0, 0.22, 0)", "conduction_bottom_at": "near k = (0, 0.22, 0)", "least_direct_gap_eV": 5.48, "band_gap_with_spin_orbit_eV": 5.44, "least_direct_gap_with_spin_orbit_eV": 5.44}, "ground_state": {"method": "r²SCAN", "program": "dft", "energy_above_hull_meV_per_atom": 0, "band_gap_eV": 4.48, "band_gap_with_spin_orbit_eV": 4.45, "magnetic_order": "none"}, "notes_on_the_results": {"on_the_method": {"known_error": "In our tests on crystals other than halides to which it gave 4 to 6 eV, HSE06 missed 14 measured band gaps by 0.4 eV on average, nearly always too narrow, and 28 edges of absorption by as much, either way."}}, "run_times": {"this_property": ["HSE06 single point with band energies, 2 runs (64 atoms): 53 s (8 k-points, bands at 1 k-point) and 62 s (12 k-points, bands at 7 k-points) on 32 vCPUs (AMD EPYC).", "HSE06+SOC single point with band energies (64 atoms, 8 k-points, bands at 1 k-point): 34 min on 8 vCPUs (Intel Xeon).", "Together these used 5.6 vCPU-hours."]}}